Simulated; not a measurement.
{"formula": "Y2Pt6B", "space_group": "R-3m", "property": "Bader charges", "method": {"name": "r²SCAN, with Bader's analysis of the density", "program": "our DFT code", "known_error": "In our tests on over 100 crystals, our DFT code's and VASP's mean charges of an element differed by 0.01 e in the median, and by about 0.3 e at most, in perchlorates, where our DFT code's match a calculation with all the electrons."}, "notes": ["A Bader charge is not an oxidation state: in a salt it's usually smaller, and in an alloy it also counts how the atoms share the space.", "Our own script averages the atoms' charges, and gives any maximum of the density on a bond between two like atoms of a non-metal or metalloid to those atoms.", "Electrons between the atoms, as in an electride, count as an atom's unless the density has a maximum there.", "The values leave out spin–orbit coupling."], "values": {"mean_charges_e": {"Y": 1.86, "Pt": -0.68, "B": 0.38}, "mean_basin_volumes_Å3": {"Y": 12.8, "Pt": 19.3, "B": 5.7}}, "structure": {"cell": {"a": 5.793, "c": 15.197}, "sites": [["Y", "6c", 0, 0, 0.2553], ["Pt", "18h", 0.165, 0.835, 0.5779], ["B", "3a", 0, 0, 0]], "relaxed_in": "r²SCAN", "starting_structure": "a calculated one from the Alexandria database"}, "ground_state": {"method": "r²SCAN", "program": "our DFT code", "energy_above_hull_meV_per_atom": 0, "magnetic_order": "none"}, "run_times": {"this_property": ["Our DFT code, r²SCAN single point with Bader charges (9 atoms, 9×9×9 k-mesh): 32 s on 4 vCPUs (AMD EPYC)."]}}